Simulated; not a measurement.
{"formula": "SrMgSb2", "space_group": "Pnma", "property": "band gap", "method": {"name": "HSE06, without phonons or spin–orbit coupling, but for the values that name the coupling", "program": "dft", "known_error": "In our tests HSE06 closed several narrow gaps, of up to 0.3 eV, and an optical one of 0.75 eV. A zero can also be false where the real crystal has a lower symmetry."}, "notes": ["The change that spin–orbit coupling makes to the gap is from HSE06 made self-consistent with it.", "A gap that the coupling opens usually lies between inverted bands."], "caution": "The crystal's structure or ground state is in some doubt; see the notes after the results.", "values": {"band_gap_eV": 0.0, "band_gap_with_spin_orbit_eV": 0.2}, "structure": {"cell": {"a": 23.613, "b": 4.469, "c": 4.52}, "sites": [["Sr", "4c", 0.11, 0.25, 0.2228], ["Mg", "4c", 0.2503, 0.25, 0.7228], ["Sb", "4c", 0.0015, 0.25, 0.7137], ["Sb", "4c", 0.3257, 0.25, 0.2228]], "relaxed_in": "r²SCAN+rVV10", "starting_structure": "a calculated one from the Alexandria database"}, "ground_state": {"method": "r²SCAN+rVV10", "program": "dft", "energy_above_hull_meV_per_atom": 21, "band_gap_eV": 0.0, "band_gap_with_spin_orbit_eV": 0.0, "magnetic_order": "none"}, "notes_on_the_results": {"notes": ["The bands touch, cross or nearly do, so any gap is under 0.05 eV.", "The band edges aren't followed once the gap has closed, so how far the bands overlap or have crossed is unknown.", "The remaining notes are on the crystal's structure and ground state.", "The ground state's bands, in r²SCAN+rVV10, touch or overlap only slightly, and that functional can close a real gap."]}, "run_times": {"this_property": ["HSE06 single point with band energies, 5 runs (16 atoms, 30 k-points): from 53 s to 90 s (both of those: bands at 13 k-points) on 32 vCPUs (Intel Xeon), summing to 6.5 min.", "HSE06+SOC single point with band energies, 6 runs (16 atoms, 30 k-points): from 15 min (bands at 3 k-points) to 32 min (bands at 12 k-points) on 8 vCPUs (Intel Xeon), summing to 2.3 h.", "Together these used 22 vCPU-hours."]}}